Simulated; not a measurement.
{"formula": "ScZrCo2Al", "space_group": "Imm2", "property": "surface energy and work function", "of": {"face": "(0 0 1)", "terminations": ["Sc, with Co2Al at 1.56 Å beneath it as cut", "Zr, with Co2Al at 1.58 Å beneath it as cut"]}, "method": {"name": "r²SCAN on a slab", "program": "dft", "known_error": "In our r²SCAN tests on four faces of Fe and Ni, work functions were 0.25 to 1.0 eV too low, and Fe's mean surface energy matched measurement; other magnets' are untested."}, "notes": ["The slab was started in the crystal's magnetic order, and no other was tried at the face.", "The surface stress is rough: in our test on one face of a metal, it went from 0.8 to 1.9 N/m with the mesh and the thickness.", "The moments are sizes, for each element's outermost atoms, however deep those lie. Each is within a sphere whose radius is about 0.4 of its atom's shortest bond, so a change in that bond at the face changes the value by that alone.", "The slab's two sides differ, so its energy and stress are their means, and any pair of numbers is in the order of the terminations.", "The slab is bare and stoichiometric. A learned potential (PET-OMat) chose its cut and starting positions, from which r²SCAN relaxed it, with its middle held. A reconstruction may have been missed, and no other thickness was tried.", "The remaining notes are on the crystal's structure and ground state.", "r²SCAN puts the magnetic metals Cr, Fe and Co too low in energy beside many of their compounds, so one that has been made can seem unstable, most of all where that element is among its competing phases.", "r²SCAN can give a metal moments that are too large, or that the real one lacks, and can choose the wrong order."], "caution": "The crystal's structure or ground state is in some doubt; see the notes after the results.", "structure": {"cell": {"a": 4.129, "b": 5.146, "c": 7.513}, "sites": [["Sc", "2a", 0, 0, 0], ["Zr", "2a", 0, 0, 0.4185], ["Co", "4d", 0, 0.2831, 0.7079], ["Al", "2b", 0, 0.5, 0.2075]], "relaxed_in": "r²SCAN", "starting_structure": "a calculated one from the Open Quantum Materials Database", "slab": {"atoms": 30, "thickness_A": 11.3, "surface_cell": {"a": 4.13, "b": 10.29, "gamma": 90.0}}}, "values": {"mean_surface_energy_J_per_m2": 1.92, "work_function_eV": [2.59, 2.67], "mean_tensile_surface_stress_averaged_over_directions_N_per_m": 3.2, "outer_atoms_move_out_from_slab_middle_A": [{"Sc": -0.11}, {"Zr": -0.22}], "moment_within_spheres_of_topmost_atoms_μB": [{"Co": 1.33}, {"Co": 1.02}], "their_moment_within_spheres_in_the_crystal_μB": [{"Co": 0.8}, {"Co": 0.8}]}, "ground_state": {"method": "r²SCAN", "program": "dft", "energy_above_hull_meV_per_atom": 70, "magnetic_order": "antiferromagnetic", "kind_of_order_is_decided_in_this_method": false}, "notes_on_the_results": {"notes": ["The cut breaks 18.8 Sc–Zr (3.35 to 3.36 Å), 9.4 Sc–Al (3.01 Å), 9.4 Sc–Co (2.63 Å), 9.4 Zr–Al (3.00 Å) and 9.4 Zr–Co (2.62 Å) bonds per nm², for the two new faces together.", "Another cut of this face gives 1.89 J/m², as the mean of its two sides.", "The remaining notes are on the crystal's structure and ground state.", "The magnetic order is undecided, since the lowest states are too close to rank with confidence."]}, "run_times": {"this_property": ["The learned potential PET-OMat, first guess at the structure, which DFT may not use (10 atoms): 12 s on 4 vCPUs (AMD EPYC).", "The learned potential PET-OMat, screening and relaxations of candidate slabs, 3 runs (at most 96 atoms): from 37 s (1 face) to 2.9 min (12 faces) on 16 vCPUs, summing to 4.8 min.", "r²SCAN relaxation in a fixed cell, 5 runs (spin-polarised, cell with vacuum): from 93 s (30 atoms, 40 k-points, 5 steps) to 6.2 min (30 atoms, 36 k-points, 7 steps) on 16 vCPUs, summing to 16 min.", "r²SCAN single point, 8 runs (spin-polarised): from 70 s (30 atoms, 84 k-points, cell with vacuum) to 7.3 min (30 atoms, 77 k-points, cell with vacuum) on 16 vCPUs, summing to 30 min.", "Together these used 14 vCPU-hours.", "These runs were for 5 cuts of its faces together."]}}